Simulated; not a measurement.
{"formula": "BaSe3", "space_group": "Cmcm", "property": "relaxed structure and formation energy", "method": {"name": "r²SCAN+rVV10", "program": "dft"}, "notes": ["A learned potential took the relaxation's first steps, and DFT finished it. No distortion of lower symmetry was looked for, except any that an order of spins or orbitals brings, so the crystal may be unstable against one.", "The hull is built from a list of measured and predicted phases of these elements, in the same method. Most of those were relaxed by a learned potential and then loosely by DFT, which in a few left the potential's cell as it was.", "A label such as Se1 counts that element's sites, in the structure's order.", "The formation energy is relative to bcc Ba and trigonal Se."], "caution": "Some of these results are doubtful; see the notes after them.", "values": {"formation_energy_eV_per_atom": -1.178, "energy_above_hull_meV_per_atom": 88, "cohesive_energy_eV_per_atom": 3.76, "band_gap_eV": 0.27, "gap_is_direct": true, "least_direct_gap_eV": 0.27, "density_g_per_cm3": 4.69, "volume_Å3_per_atom": 33.1, "magnetic_order": "none", "dimensions_of_bonding": 3, "is_polar": false, "nearest_neighbours_Å": {"Se–Se": 2.37, "Ba–Se": 3.27}, "neighbours": {"Ba": "10 Se at 3.27 to 3.48 Å", "Se1": "2 Se at 2.37 Å (98° apart) and 2 Ba at 3.27 Å", "Se2": "1 Se at 2.37 Å and 4 Ba (1 at 3.37, 1 at 3.45 and 2 at 3.48 Å)"}, "lowest_mixture_of_other_formulas": [{"formula": "BaSe2", "space_group": "C2/c", "share_of_atoms": 0.75, "formation_energy_eV_per_atom": -1.632, "structure_is_from": "the Materials Project"}, {"formula": "Se", "share_of_atoms": 0.25}], "energy_above_that_mixture_meV_per_atom": 45}, "measured": ["Measured on BaSe3 (P-421m): band gap 1.6 eV (powder, optical absorption edge).", "Measured on BaSe3 (BaS3 type, P-421m): density 5.52 g/cm³ (X-ray powder diffraction).", "Measured on BaSe3 (P-421m): smallest direct gap 1.7 eV (powder, optical absorption edge).", "Measured on BaSe3 (P-421m): volume 28.15 Å³/atom (diffraction)."], "structure": {"cell": {"a": 8.338, "b": 10.664, "c": 5.956}, "sites": [["Ba", "4c", 0, 0.1476, 0.25], ["Se", "4c", 0, 0.7253, 0.25], ["Se", "8g", 0.2143, 0.8708, 0.25]], "relaxed_in": "r²SCAN+rVV10", "before_relaxation": {"source": "a calculated one from the Alexandria database", "space_group": "Cmcm", "cell": {"a": 8.518, "b": 10.971, "c": 6.037}, "sites": [["Ba", "4c", 0, 0.1487, 0.25], ["Se", "4c", 0, 0.7288, 0.25], ["Se", "8g", 0.2127, 0.8706, 0.25]]}}, "notes_on_the_results": {"notes": ["With a gap as narrow as this crystal's, r²SCAN+rVV10 can put the wrong valley lowest, as it does in Ge.", "Through its 10 Se, Ba shares faces with 4 Ba, edges with 4 Ba, and corners with 4 Ba.", "The crystal lies 88 meV per atom above another structure of this formula, a measured one (COD 7221478) in space group P-42_1m. That structure has a formation energy of −1.266 eV per atom and 28.2 Å³ per atom, and is listed with 8 atoms in its primitive cell. On its own mesh of k-points, that structure's gap is 1.4 eV in r²SCAN+rVV10.", "No moments survive from a start with parallel spins.", "The band gap is direct, at the zone-boundary point k = (0, 1, 0). Here k is in the reciprocal axes of the conventional cell.", "In r²SCAN+rVV10, a gap as narrow as this crystal's is often half the real one, or less."], "on_the_method": {"known_error": "On compounds with a large volume per atom in our tests, it missed measured formation enthalpies by 0.06 eV per atom and volumes by 1.7% on average. Its competing phases and elements may have used any of our builds. Put on one zero, their energies agreed within 0.13 meV per atom in nine of ten, but about one magnetic run in fifty ended in another state."}}, "run_times": {"relaxation_and_ground_state": ["The learned potential PET-MAD, first guess at the structure, which DFT may not use (8 atoms): 14 s on 4 vCPUs (AMD EPYC).", "r²SCAN+rVV10 single point, 4 runs (8 atoms): from 4 s (48 k-points, light settings) to 10 s (160 k-points) on 4 vCPUs (AMD EPYC), summing to 29 s.", "r²SCAN+rVV10 relaxation (8 atoms, 72 k-points, 6 steps): 5 s on 16 vCPUs (AMD EPYC).", "r²SCAN+rVV10 single point with band energies (8 atoms, 90 k-points, bands at 96 k-points): 9 s on 16 vCPUs (Intel Xeon).", "r²SCAN+rVV10 single point with band energies (8 atoms, 90 k-points, bands at 4 k-points): 6 s on 4 vCPUs (AMD EPYC).", "Together these used 7.0 vCPU-minutes."]}}